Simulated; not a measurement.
{"material": "amorphous SiO₂/largely crystalline HfO₂ with an oxide layer of 75% B and 25% Sm", "family": "dipole layers between amorphous silica and largely crystalline hafnia", "design": {"dopant": "Sm", "codopant": "B", "share": 75}, "added_cations_1e14_per_cm2": {"B": 5.44, "Sm": 1.81}, "method": "Learned potentials made this structure. NEP89 quenched the two films, and PET-MAD relaxed them, and then, with every mass set to 25 u, melted the middle of the stack at 5000 K, held it at 3200 K for 4.5 ps, cooled it to 1400 K in 9 ps and then to 100 K, and relaxed it. r²SCAN in our DFT code at 500 eV (PAW, Γ point, dipole correction) then relaxed it for up to 12 steps, towards 0.12 eV/Å. Atoms tagged 0 stayed where the potentials put them, and those tagged 2 moved as one body. The undoped stacks' and crystalline oxides' values were calculated beforehand in our DFT code, with the same PAW files. A threshold shift is the vacuum step of a blank, which is the same stack with a layer of HfO₂, less this stack's. The learned potential is poor for open 4f shells, so it melted Y in place of Sm, and only the DFT relaxation tells the two apart. There Sm is trivalent, with its 4f electrons held in the core, so their levels are left out of the gap.", "check_against_measurements": "This method missed its check: for six elements, differences between mean shifts were 0.32 V off, where 0.25 was allowed and predicting no change gives 0.44. That supports a large change's direction, and not its size. The other quantities are unchecked. No measured shift was compared for B. No measured shift was compared for Sm.", "limits": "There is no silicon channel, gate metal or fixed charge, and the layer was put at the interface by hand. The potentials have no explicit long-range electrostatics. PET-MAD's energies favour large dipoles more than r²SCAN's do, so it probably exaggerates differences between layers. The slab's free faces can set its gap. The melt's height is fixed by an assumed volume for each oxide, which the added thickness mostly repeats.", "note": "This is one small glass. Its step scatters from glass to glass by 0.6 to 1.2 V, depending on the layer, so only the mean of many is a prediction. A state's shares are as our DFT code divides it among the atoms, and another division would give other shares.", "caution": "Some of these results are doubtful; see the notes after them.", "zero_of_the_shifts": "The blank only adds HfO₂ to HfO₂, which should shift nothing, yet its vacuum step lies 0.26 ± 0.05 V from that of the stack with no layer, for an unknown cause. So the zero of these shifts is unsure by about that much, and those from the blank were mostly more negative than the measured ones. This layer's mean shift is negative from the blank and positive from the stack with no layer, so the calculation doesn't show which way it moves a threshold.", "threshold_shift_of_all_cells_V": {"mean": -0.208, "standard_error": 0.078, "cells": 127, "mean_from_the_stack_with_no_layer": 0.052}, "r2SCAN": {"vacuum_step_hafnia_less_silica_eV": -1.883, "slab_gap_eV": 4.166, "highest_filled_state_shares": {"O": 0.95, "Si": 0.03, "Hf": 0.0, "B": 0.0, "Sm": 0.01}, "lowest_empty_state_shares": {"O": 0.39, "Si": 0.0, "Hf": 0.61, "B": 0.0, "Sm": 0.0}, "threshold_shift_V": 0.856, "largest_force_left_eV_per_angstrom": 0.109, "dopants": {"B": {"effective_coordination_number": 3.09, "oxygen_bond_angstrom": 1.387, "share_of_its_oxygens_on_Si": 0.07, "share_of_its_oxygens_on_Hf": 0.57}, "Sm": {"effective_coordination_number": 4.37, "oxygen_bond_angstrom": 2.274, "share_of_its_oxygens_on_Si": 0.44, "share_of_its_oxygens_on_Hf": 0.33}}, "Si_O_Si_bridges": 45, "oxygens_on_one_Si": 6, "O_O_bonds": 0}, "structure_from_the_learned_potentials": {"cell_angstrom": [10.5, 10.5, 29.0], "elements": "O Si O Si O O O O O O Si O Si O O O O Si O Si O O O Si O O Si O O O O Si Si Si O O Si O Si O O O O O O O Si Si Si O Si O Si Si O Si O O O O Si O Si Si O O O O O O Si O O Hf O O O O O O O Hf O O Hf O O Hf Hf Hf Hf O O O O O Hf O O O O O Hf O Hf Hf Hf O Hf O Hf Hf O O O Hf O Hf Hf O O O O Hf O O O O O O Hf O O Hf O O Hf O O Hf Hf O O O O O B O Sm Sm B B B B O O O O O B O O O O", "tags": "10001100010110110101101110011001111100011100111000100111100001000000010011211212221112221112221121211221212112211211211221221222211222112112221111111111111111111111", "positions_angstrom": [[0.867, 3.356, 10.364], [8.499, 0.38, 6.56], [6.005, 5.307, 8.152], [9.253, 5.872, 7.095], [6.227, 0.958, 13.102], [7.198, 3.76, 9.718], [2.183, 1.842, 8.341], [8.112, 10.235, 8.003], [0.698, 2.908, 6.42], [6.538, 8.858, 9.263], [9.8, 2.844, 7.267], [6.287, 4.221, 12.07], [0.942, 1.935, 9.508], [5.594, 0.103, 7.534], [3.946, 3.571, 12.785], [9.555, 10.205, 12.392], [1.512, 9.627, 8.009], [6.877, 8.298, 10.72], [10.091, 1.973, 8.604], [9.542, 7.221, 9.91], [4.576, 3.778, 10.101], [7.318, 10.379, 5.548], [6.298, 0.82, 10.01], [4.617, 4.389, 11.615], [7.143, 9.619, 11.701], [7.854, 5.862, 6.262], [1.434, 7.113, 6.246], [3.545, 8.024, 12.581], [3.062, 8.065, 9.931], [1.994, 0.681, 5.98], [9.397, 4.352, 7.634], [2.167, 8.381, 13.333], [0.181, 9.837, 11.316], [0.115, 4.559, 11.208], [1.349, 9.159, 12.196], [5.547, 7.551, 11.151], [5.011, 2.874, 6.345], [5.503, 6.865, 6.045], [4.252, 7.87, 6.052], [8.137, 7.294, 10.761], [1.446, 7.02, 13.856], [0.819, 0.644, 10.497], [9.069, 6.907, 8.358], [4.816, 9.271, 5.337], [10.244, 8.675, 10.188], [3.831, 5.784, 11.339], [7.617, 3.588, 11.258], [2.5, 8.381, 8.401], [2.096, 2.129, 6.736], [8.59, 2.023, 6.538], [3.941, 7.39, 11.168], [5.71, 4.23, 5.764], [5.738, 3.947, 9.028], [0.918, 5.501, 14.047], [9.047, 4.251, 11.595], [6.804, 0.772, 11.589], [0.004, 5.992, 10.411], [1.685, 7.072, 7.865], [0.053, 6.23, 6.127], [9.991, 10.393, 6.254], [1.025, 9.971, 6.479], [7.87, 2.012, 11.564], [6.66, 10.376, 8.715], [6.28, 5.552, 6.551], [3.852, 8.416, 7.519], [5.303, 1.534, 5.463], [3.381, 3.003, 6.311], [5.571, 2.79, 7.89], [1.128, 8.597, 5.651], [0.943, 4.748, 12.593], [5.718, 0.02, 5.91], [2.946, 6.941, 5.56], [8.929, 3.38, 14.771], [8.188, 9.565, 18.156], [6.39, 9.233, 21.844], [7.37, 9.879, 16.136], [0.909, 2.685, 19.19], [6.387, 3.986, 21.845], [3.794, 1.631, 15.111], [8.14, 3.66, 23.656], [8.139, 8.911, 23.656], [4.637, 5.1, 22.138], [5.76, 5.797, 17.684], [8.204, 0.016, 19.912], [9.735, 1.69, 19.632], [9.888, 9.234, 21.84], [1.146, 1.218, 23.603], [8.138, 10.349, 22.13], [1.369, 4.178, 17.2], [2.7, 1.691, 19.433], [6.272, 6.547, 19.528], [9.891, 1.259, 21.649], [4.64, 1.218, 23.603], [2.886, 3.987, 21.846], [4.665, 5.246, 19.938], [9.579, 0.664, 17.785], [4.64, 10.348, 22.131], [9.751, 8.34, 18.216], [1.136, 3.658, 23.663], [6.666, 8.307, 18.566], [2.869, 8.246, 18.02], [6.389, 6.51, 21.654], [2.888, 7.764, 23.235], [8.146, 5.851, 19.868], [2.888, 2.511, 23.23], [4.563, 4.019, 18.136], [9.889, 2.513, 23.231], [1.129, 7.814, 19.744], [3.037, 0.126, 15.916], [1.134, 8.911, 23.657], [1.138, 5.098, 22.138], [10.086, 6.413, 19.417], [6.007, 6.702, 15.511], [2.891, 1.264, 21.643], [6.265, 0.266, 17.947], [2.823, 6.633, 19.514], [4.634, 3.658, 23.659], [4.636, 9.275, 18.579], [1.178, 9.321, 18.404], [9.892, 3.983, 21.844], [8.131, 1.221, 23.6], [1.194, 5.349, 20.09], [1.145, 6.47, 23.607], [1.137, 10.35, 22.13], [4.725, 0.09, 20.032], [2.893, 6.514, 21.651], [2.887, 9.238, 21.848], [9.888, 6.51, 21.653], [8.14, 6.47, 23.609], [5.007, 4.487, 15.939], [6.309, 1.742, 19.489], [6.387, 1.26, 21.644], [4.64, 8.907, 23.656], [6.389, 7.762, 23.235], [4.914, 9.727, 16.377], [8.1, 2.673, 19.777], [9.889, 7.766, 23.232], [7.689, 7.702, 14.141], [6.171, 2.921, 17.92], [6.386, 2.512, 23.228], [8.14, 5.1, 22.136], [4.639, 6.467, 23.613], [0.966, 0.083, 16.54], [4.46, 2.647, 19.768], [9.438, 1.028, 15.316], [1.089, 0.139, 19.912], [7.121, 6.631, 14.687], [9.835, 5.618, 14.437], [5.235, 2.899, 14.267], [8.072, 9.797, 13.876], [9.615, 2.408, 15.401], [10.34, 0.935, 16.553], [8.807, 4.778, 14.598], [5.607, 5.656, 16.3], [4.564, 7.756, 19.855], [0.085, 2.494, 16.417], [1.595, 4.714, 15.29], [2.519, 9.318, 14.586], [2.944, 2.836, 17.677], [6.165, 10.191, 16.661], [7.539, 5.263, 14.578], [10.39, 5.337, 17.805], [3.013, 0.18, 18.078], [2.854, 5.394, 17.929]]}, "structure_after_r2SCAN": {"cell_angstrom": [10.5, 10.5, 29.0], "elements": "O Si O Si O O O O O O Si O Si O O O O Si O Si O O O Si O O Si O O O O Si Si Si O O Si O Si O O O O O O O Si Si Si O Si O Si Si O Si O O O O Si O Si Si O O O O O O Si O O Hf O O O O O O O Hf O O Hf O O Hf Hf Hf Hf O O O O O Hf O O O O O Hf O Hf Hf Hf O Hf O Hf Hf O O O Hf O Hf Hf O O O O Hf O O O O O O Hf O O Hf O O Hf O O Hf Hf O O O O O B O Sm Sm B B B B O O O O O B O O O O", "tags": "10001100010110110101101110011001111100011100111000100111100001000000010011211212221112221112221121211221212112211211211221221222211222112112221111111111111111111111", "positions_angstrom": [[0.848, 3.361, 10.334], [8.499, 0.38, 6.56], [6.005, 5.307, 8.152], [9.253, 5.872, 7.095], [6.086, 0.96, 13.018], [7.189, 3.739, 9.712], [2.183, 1.842, 8.341], [8.112, 10.235, 8.003], [0.698, 2.908, 6.42], [6.522, 8.853, 9.243], [9.8, 2.844, 7.267], [6.236, 4.211, 12.04], [0.952, 1.937, 9.486], [5.594, 0.103, 7.534], [3.854, 3.579, 12.704], [9.58, 10.221, 12.265], [1.512, 9.627, 8.009], [6.866, 8.301, 10.699], [10.091, 1.973, 8.604], [9.528, 7.226, 9.893], [4.549, 3.782, 10.066], [7.318, 10.379, 5.548], [6.246, 0.847, 9.967], [4.568, 4.399, 11.567], [7.111, 9.658, 11.631], [7.854, 5.862, 6.262], [1.434, 7.113, 6.246], [3.525, 8.002, 12.591], [3.068, 8.083, 9.928], [1.994, 0.681, 5.98], [9.397, 4.352, 7.634], [2.09, 8.35, 13.236], [0.19, 9.826, 11.198], [0.076, 4.548, 11.164], [1.333, 9.057, 12.027], [5.544, 7.562, 11.165], [5.011, 2.874, 6.345], [5.503, 6.865, 6.045], [4.252, 7.87, 6.052], [8.136, 7.314, 10.761], [1.349, 7.015, 13.783], [0.87, 0.632, 10.443], [9.069, 6.907, 8.358], [4.816, 9.271, 5.337], [10.221, 8.688, 10.074], [3.816, 5.802, 11.292], [7.583, 3.577, 11.253], [2.5, 8.381, 8.401], [2.096, 2.129, 6.736], [8.59, 2.023, 6.538], [3.938, 7.407, 11.158], [5.71, 4.23, 5.764], [5.738, 3.947, 9.028], [0.753, 5.526, 13.955], [9.012, 4.237, 11.565], [6.714, 0.792, 11.534], [-0.024, 5.996, 10.403], [1.685, 7.072, 7.865], [0.053, 6.23, 6.127], [9.991, 10.393, 6.254], [1.025, 9.971, 6.479], [7.812, 2.004, 11.581], [6.66, 10.376, 8.715], [6.28, 5.552, 6.551], [3.852, 8.416, 7.519], [5.303, 1.534, 5.463], [3.381, 3.003, 6.311], [5.571, 2.79, 7.89], [1.128, 8.597, 5.651], [0.888, 4.72, 12.552], [5.718, 0.02, 5.91], [2.946, 6.941, 5.56], [8.7, 3.478, 14.55], [7.865, 9.737, 17.963], [6.043, 9.454, 21.609], [7.066, 9.999, 15.989], [0.598, 2.869, 18.958], [6.041, 4.207, 21.61], [3.591, 1.698, 14.966], [7.794, 3.881, 23.421], [7.793, 9.132, 23.422], [4.291, 5.322, 21.904], [5.436, 6.017, 17.464], [7.859, 0.236, 19.694], [9.418, 1.876, 19.398], [9.542, 9.455, 21.606], [0.8, 1.439, 23.369], [7.792, 10.57, 21.896], [1.016, 4.299, 17.142], [2.431, 1.853, 19.218], [5.933, 6.742, 19.304], [9.545, 1.481, 21.415], [4.294, 1.439, 23.368], [2.539, 4.208, 21.611], [4.33, 5.451, 19.714], [9.283, 0.799, 17.579], [4.293, 10.569, 21.897], [9.408, 8.5, 18.015], [0.79, 3.879, 23.429], [6.34, 8.507, 18.398], [2.538, 8.414, 17.808], [6.042, 6.731, 21.419], [2.542, 7.985, 23.001], [7.8, 6.038, 19.66], [2.541, 2.732, 22.996], [4.237, 4.213, 17.91], [9.542, 2.735, 22.997], [0.791, 8.004, 19.532], [2.754, 0.231, 15.728], [0.788, 9.132, 23.423], [0.792, 5.32, 21.904], [9.724, 6.611, 19.172], [5.738, 6.826, 15.25], [2.544, 1.485, 21.409], [5.926, 0.456, 17.731], [2.485, 6.824, 19.285], [4.288, 3.879, 23.425], [4.3, 9.452, 18.385], [0.849, 9.492, 18.201], [9.545, 4.204, 21.61], [7.785, 1.442, 23.366], [0.842, 5.541, 19.844], [0.798, 6.692, 23.373], [0.791, 10.571, 21.896], [4.352, 0.316, 19.803], [2.547, 6.735, 21.416], [2.54, 9.46, 21.614], [9.542, 6.731, 21.419], [7.794, 6.691, 23.374], [4.663, 4.681, 15.761], [6.0, 1.945, 19.247], [6.04, 1.482, 21.41], [4.293, 9.129, 23.422], [6.043, 7.983, 23.001], [4.616, 9.808, 16.205], [7.793, 2.873, 19.508], [9.542, 7.987, 22.998], [7.572, 7.739, 14.025], [5.845, 3.094, 17.658], [6.04, 2.734, 22.994], [7.794, 5.321, 21.901], [4.292, 6.688, 23.378], [0.661, 0.201, 16.322], [4.169, 2.86, 19.558], [9.173, 1.155, 15.124], [0.757, 0.337, 19.69], [6.921, 6.709, 14.545], [9.646, 5.699, 14.225], [5.194, 2.948, 14.228], [8.041, 9.859, 13.786], [9.374, 2.526, 15.203], [10.057, 1.072, 16.364], [8.611, 4.882, 14.428], [5.289, 5.839, 16.081], [4.224, 7.952, 19.658], [-0.198, 2.61, 16.247], [1.315, 4.742, 15.237], [2.295, 9.36, 14.46], [2.652, 2.982, 17.49], [5.847, 10.316, 16.481], [7.34, 5.349, 14.509], [10.007, 5.515, 17.584], [2.688, 0.334, 17.873], [2.521, 5.55, 17.737]]}, "notes_on_the_results": {"known_limit": "Where our DFT code holds a lanthanide's 4f shell in the core, it uses pslibrary's PAW files with an added f projector. That projector was set by agreement with VASP, so a repeat in VASP isn't wholly independent. "}, "run_times": ["melt and quench of 2 cells with the learned potential PET-MAD, 64 runs (164 atoms): 2,184 to 7,458 s each on 4 vCPUs (AMD EPYC, Intel Xeon).", "r²SCAN relaxation in our DFT code, 128 runs (164 atoms): 127 to 865 s each on 16 vCPUs (AMD EPYC, Intel Xeon).", "HSE06 single point in our DFT code, 4 runs (164 atoms): 640 to 742 s each on 16 vCPUs (AMD EPYC, Intel Xeon)."]}